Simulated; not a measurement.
{"formula": "MgGa2F6", "space_group": "C2/c", "property": "spin–orbit splittings at the band edges", "method": {"name": "r²SCAN with spin–orbit coupling", "program": "dft", "known_error": "In our tests on 11 semiconductors with no atom heavier than tellurium, r²SCAN's split-off energies were typically 5% under the measured ones (in Carrier and Wei, arXiv:cond-mat/0403409), while its gaps are usually too narrow, and its spin splittings have had only one test against measurement (Sakano et al., arXiv:1205.3005)."}, "notes": ["The bands, and so the gap, were made self-consistent with spin–orbit coupling, with no atom moved.", "The crystal has an inversion, which with time reversal keeps every level twofold, so no band's spins are split.", "Coordinates of k are in the reciprocal axes of the conventional cell.", "The remaining notes are on the crystal's structure and ground state.", "The gap of a halide in r²SCAN is typically 25 to 35% too narrow, by our tests."], "values": {"r²SCAN_gap_without_the_coupling_eV": 4.65, "r²SCAN_gap_with_the_coupling_eV": 4.65, "valence_top_at": "Γ", "conduction_bottom_at": "zone-boundary point k = (1, 0, 0)", "valence_spin_splitting_meV": 0, "valence_spin_splitting_coefficient_α_eV_Å": 0, "conduction_spin_splitting_meV": 0, "conduction_spin_splitting_coefficient_α_eV_Å": 0}, "structure": {"cell": {"a": 14.143, "b": 8.309, "c": 4.735, "beta": 107.28}, "sites": [["Mg", "4e", 0, 0.121, 0.25], ["Ga", "8f", 0.1977, 0.151, 0.8464], ["F", "8f", 0.0816, 0.0764, 0.9839], ["F", "8f", 0.095, 0.2447, 0.5397], ["F", "8f", 0.2571, 0.4413, 0.4581]], "relaxed_in": "r²SCAN", "starting_structure": "a calculated one from the Alexandria database"}, "ground_state": {"method": "r²SCAN", "program": "dft", "energy_above_hull_meV_per_atom": 94, "magnetic_order": "none"}, "notes_on_the_results": {"notes": ["Without the coupling, neither edge is a threefold level that lies clear of the other bands, so no split-off energy is given."]}, "run_times": {"this_property": ["r²SCAN+SOC single point with band energies (18 atoms, 36 k-points, with a search for the band edges over many further k-points): 15 s on 16 vCPUs (AMD EPYC)."]}}